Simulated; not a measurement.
{"formula": "ThNbN3", "space_group": "Cmcm", "property": "electric field gradients and quadrupole couplings", "method": {"name": "r²SCAN", "program": "dft", "known_error": "In our tests on 74 crystals, 83 quadrupole couplings of various elements lay typically 10% from the measured ones, and within 25% four times in five, though small ones can be far off."}, "notes": ["The gradients are for atoms at rest. Vzz is the tensor's principal value of largest size. A coupling is the size of eQVzz/h, for the isotope's tabulated quadrupole moment Q (Stone, IAEA, INDC(NDS)-0833, 2021). A site's number counts its element's sites in the structure's order.", "Spin–orbit coupling is left out, which can move the gradients at and beside Th. In our tests it moved some heavy elements' by next to nothing, and Bi's in Bi₂Se₃ by over half.", "We haven't compared a gradient at Th with measurement, so the known error doesn't cover it.", "The remaining notes are on the crystal's structure and ground state.", "The gap in r²SCAN is typically 20 to 30% too narrow, by our tests."], "caution": "The crystal's structure or ground state is in some doubt; see the notes after the results.", "values": {"sites": {"Th": {"Vzz_1e21_V_per_m2": 9.98, "asymmetry": 0.72, "isotope": "229Th", "quadrupole_coupling_size_MHz": 750, "highest_NQR_line_MHz": 208}, "Nb": {"Vzz_1e21_V_per_m2": -13.1, "asymmetry": 0.13, "Vzz_axis": "along a", "isotope": "93Nb", "quadrupole_coupling_size_MHz": 102, "highest_NQR_line_MHz": 16.9}, "N1": {"Vzz_1e21_V_per_m2": 0.191, "asymmetry": 0.66, "isotope": "14N", "quadrupole_coupling_size_MHz": 0.094, "highest_NQR_line_MHz": 0.086}, "N2": {"Vzz_1e21_V_per_m2": 1.52, "asymmetry": 0.2, "isotope": "14N", "quadrupole_coupling_size_MHz": 0.752, "highest_NQR_line_MHz": 0.602}}}, "structure": {"cell": {"a": 3.666, "b": 13.453, "c": 6.075}, "sites": [["Th", "4c", 0, 0.1758, 0.25], ["Nb", "4c", 0, 0.4302, 0.25], ["N", "4c", 0, 0.9927, 0.25], ["N", "8f", 0, 0.3367, 0.0136]], "relaxed_in": "r²SCAN", "starting_structure": "a calculated one from the Open Quantum Materials Database"}, "ground_state": {"method": "r²SCAN", "program": "dft", "energy_above_hull_meV_per_atom": 48, "magnetic_order": "none"}, "notes_on_the_results": {"notes": ["By Löwdin's projections, Nb's d orbitals hold 3.50 electrons, and dxy + dx²−y² − (dxz + dyz)/2 − dz² is −0.01, with z along the axis of Vzz. These counts move charge from anions to cations, so they compare only between sites with like neighbours, and to about 0.03 electron. A positive imbalance makes Vzz more positive, but uneven p orbitals, which aren't counted, often outweigh it.", "The remaining notes are on the crystal's structure and ground state.", "The crystal lies 48 meV per atom above another structure of this formula, one built by analogy with a form of ThTaN₃, in space group Pmn2_1."]}, "run_times": {"this_property": ["r²SCAN single point with electric field gradients (10 atoms, 240 k-points): 22 s on 4 vCPUs (Intel Xeon).", "r²SCAN single point (10 atoms, 240 k-points): 28 s on 4 vCPUs (Intel Xeon).", "Together these used 3.3 vCPU-minutes."]}}